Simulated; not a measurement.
{"formula": "WRh4Zn3", "space_group": "P4/mmm", "property": "plasma frequency and Fermi velocity", "method": {"name": "r²SCAN", "program": "The DFT code and BoltzTraP2 26.3.1", "known_error": "In our tests on 28 metals, its plasma frequencies missed the measured ones by 13% in the median and were mostly too high, most of all in the magnets Fe and FeSn, at 1.7 and 2.6 times the measured."}, "notes": ["BoltzTraP2 interpolated the bands from 432 irreducible k-points. The sums over the Fermi surface are at 300 K, without spin–orbit coupling. The plasma frequency is Drude's, unscreened. All electrons are taken to have one mean free path λ, which isn't calculated. Correlations that make electrons heavier are left out."], "structure": {"cell": {"a": 4.22, "c": 6.16}, "sites": [["W", "1a", 0, 0, 0], ["Rh", "4i", 0, 0.5, 0.2494], ["Zn", "1b", 0, 0, 0.5], ["Zn", "1c", 0.5, 0.5, 0], ["Zn", "1d", 0.5, 0.5, 0.5]], "relaxed_in": "r²SCAN", "starting_structure": "a calculated one from the Alexandria database"}, "values": {"plasma_frequency_eV": 3.45, "rms_fermi_velocity_1e5_m_per_s": 4.81, "resistivity_times_mean_free_path_1e-16_ohm_m2": 20.8, "lowest_plasma_frequency_eV": 3.24, "highest_plasma_frequency_eV": 3.85, "resistivity_times_mean_free_path_along_best_axis_1e-16_ohm_m2": 16.8, "resistivity_times_mean_free_path_along_worst_axis_1e-16_ohm_m2": 23.7}, "ground_state": {"method": "r²SCAN", "program": "dft", "energy_above_hull_meV_per_atom": 14, "magnetic_order": "none"}, "notes_on_the_results": {"notes": ["The plasma frequency is 3.24 eV in the ab plane and 3.85 along c, with a root mean square of 3.45. On their own k-mesh, these sums have 0.27 states per eV and atom at the Fermi level.", "The resistivity times λ is 23.7 × 10⁻¹⁶ Ω m² in the ab plane and 16.8 along c, with a harmonic mean of 20.8."]}, "run_times": {"this_property": ["r²SCAN single point with band energies, 2 runs (8 atoms, 392 k-points): 13 s (bands at 75 k-points) and 14 s (bands at 180 k-points) on 4 vCPUs (AMD EPYC).", "r²SCAN single point with band energies, 3 runs (8 atoms, 392 k-points): from 8 s (bands at 320 k-points) to 11 s (bands at 432 k-points) on 16 vCPUs (AMD EPYC), summing to 29 s.", "BoltzTraP2, band interpolation and Boltzmann transport, 3 runs (8 atoms, 6 bands): from 6 s (75 irreducible k-points) to 9 s (432 irreducible k-points) on 4 vCPUs (AMD EPYC), summing to 21 s.", "Together these used 11 vCPU-minutes."]}}